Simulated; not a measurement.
{"formula": "YAgSn", "space_group": "P6_3mc", "property": "surface energy and work function", "of": {"face": "(1 0 -1 2)", "terminations": ["Ag, with Sn at 0.52 Å and 2 Y at 0.81 Å beneath it as cut", "Sn, with Ag at 0.52 Å and 2 Y at 0.63 Å beneath it as cut"]}, "method": {"name": "r²SCAN on a slab", "program": "dft", "known_error": "In our r²SCAN tests, work functions were 0.2 eV too low on average and up to 0.7 (37 faces of 16 crystals), and five elements' mean surface energies within 21% of measurement; compounds' are untested."}, "notes": ["The surface stress is rough: in our test on one face of a metal, it went from 0.8 to 1.9 N/m with the mesh and the thickness.", "The cut breaks 11.6 Y–Ag (3.05 to 3.59 Å), 11.6 Y–Sn (3.17 to 3.43 Å), 7.7 Ag–Sn (2.81 to 3.01 Å) and 3.9 Y–Y (3.72 Å) bonds per nm², for the two new faces together.", "The slab's two sides differ, so its energy and stress are their means, and any pair of numbers is in the order of the terminations.", "The slab is bare and stoichiometric. A learned potential (PET-OMat) chose its cut and starting positions, from which r²SCAN relaxed it, with its middle held. A reconstruction may have been missed, and no other thickness was tried.", "The values leave out spin–orbit coupling."], "caution": "The crystal's structure or ground state is in some doubt; see the notes after the results.", "values": {"mean_surface_energy_J_per_m2": 1.12, "work_function_eV": [3.78, 4.0], "mean_tensile_surface_stress_averaged_over_directions_N_per_m": 0.9, "outer_atoms_move_out_from_slab_middle_A": [{"Ag": -0.63}, {"Sn": -0.02}]}, "structure": {"cell": {"a": 4.705, "c": 7.447}, "sites": [["Y", "2a", 0, 0, 0], ["Ag", "2b", "1/3", "2/3", 0.1854], ["Sn", "2b", "1/3", "2/3", 0.7806]], "relaxed_in": "r²SCAN", "starting_structure": "a calculated one from the Materials Project", "slab": {"atoms": 30, "thickness_A": 13.7, "surface_cell": {"a": 4.71, "b": 11.04, "gamma": 90.0}}}, "ground_state": {"method": "r²SCAN", "program": "dft", "energy_above_hull_meV_per_atom": 0, "magnetic_order": "none"}, "notes_on_the_results": {"notes": ["Another cut of this face gives 1.15 J/m², as the mean of its two sides.", "The remaining notes are on the crystal's structure and ground state.", "Learned potentials relaxed some other structures of this formula and put them higher, and DFT didn't calculate them, so one may still be lower."]}, "run_times": {"this_property": ["The learned potential PET-OMat, first guess at the structure, which DFT may not use (6 atoms): 9 s on 4 vCPUs (AMD EPYC).", "The learned potential PET-OMat, screening and relaxations of candidate slabs, 3 runs (at most 112 atoms): from 28 s (1 face) to 2.4 min (12 faces) on 16 vCPUs (AMD EPYC), summing to 3.4 min.", "r²SCAN relaxation in a fixed cell, 6 runs (cell with vacuum): from 18 s (12 atoms, 64 k-points, 5 steps) to 5.3 min (60 atoms, 16 k-points, 6 steps) on 16 vCPUs (Intel Xeon), summing to 11 min.", "r²SCAN single point, 7 runs: from 32 s (12 atoms, 756 k-points) to 3.4 min (60 atoms, 30 k-points, cell with vacuum) on 16 vCPUs, summing to 9.1 min.", "r²SCAN single point, 4 runs: from 25 s (6 atoms, 1,296 k-points) to 1.8 min (6 atoms, 1,536 k-points) on 4 vCPUs (Intel Xeon), summing to 4.8 min.", "Together these used 6.6 vCPU-hours.", "These runs were for 6 cuts of its faces together."]}}